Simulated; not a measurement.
{"material": "Y5Ni2Bi", "space_group": "I4/mcm (140)", "method": "Plane-wave PAW DFT in our DFT code, on a perfect, fully ordered crystal, which may really be disordered, or stable only at another pressure or temperature. The main method, r²SCAN, relaxed it at 0 K within its space group, and searched its primitive cell for a lower electronic or magnetic state. Its Fermi surface is in r²SCAN, PBEsol, LAK (the meta-GGA of Lebeda, Aschebrock and Kümmel), HSE06 and r²SCAN with spin–orbit coupling, all from that structure and any moments, with no further search. Spin–orbit coupling is left out unless it's named. The interpolated bands were cut into sheets at a row of energies, for a thermal mean at 295 K, and Chambers's formula was summed over the electrons' semiclassical orbits on them, without magnetic breakdown. Except in any section on phonons, the scattering isn't calculated. Every state is assumed to have either the same mean free path λ or the same relaxation time, whose size then cancels from the weak-field Hall coefficient. In r²SCAN, PBEsol, LAK, HSE06 and r²SCAN with spin–orbit coupling the sheets are the program's coarser ones, since the run with the usual ones failed. The Hall tensors for assumed scattering in r²SCAN, PBEsol, LAK, HSE06 and r²SCAN with spin–orbit coupling, at 295 K, and any bands' parts of them, come instead from further runs, in which our own code summed the weak-field limit of Chambers's formula over the sheets' triangles, with no orbits. Those sheets were cut at the usual accuracy.", "definitions": "The Hall tensor R is that of E = (R B) × J, and is negative for electrons. Its mean is a third of its trace. The Hall density is 1/|eR|, from that mean, and counts the carriers only for a single round pocket. ρλ is the resistivity times an equal path, and its mean is that of the mean conductivity. The Hall mobility is the size of the mean R over the mean resistivity, so in an anisotropic metal it mixes directions. It's left out where the anisotropy is extreme, or puts it above the mobility for every choice of axes. The ballistic conductance is per area of the named plane. x lies along a, y in the plane of a and b, and z at right angles to both.", "tests": "Our tests, as shares of a Hall tensor's largest component (or of 0.5e-10 m³/C, if that is more), for assumed scattering: in the main method, finer meshes and sheets moved about 4,000 metals' tensors at 0 K by a median 0.3%, about one in 100 by over 10%, and the worst by 56%. Our own sum over the triangles stands in for the orbits where the usual sheets failed, where ρλ differs over tenfold between directions, or where the tensors at 0 and 295 K lie very far apart. In PBEsol, VASP with BoltzTraP2 repeated 131 cells of up to 8 atoms within a median 2.5% for equal paths and 5% for equal times, though a tenth were over about 20% off, and the worst 73%. The finer settings moved the mean transverse magnetoresistance at 100 T nm by a median 0.3% of itself and up to 20%, where it's over 0.001%. HSE06's k-mesh is twice as coarse as the others', and neither it nor the phonons' meshes were tested.", "lab_check": "Our Hall coefficients missed their lab check, which was fixed beforehand for equal paths. In 15 nonmagnetic compounds at room temperature, two of them silicides and none an aluminide, the main method's differed from the measured ones by a median 59%, with one sign wrong, and 5 of 14 elements' signs were wrong too. For equal times the compounds' differed by 57%, with no sign wrong. With the phonons' own scattering they differed by 39%, with no sign wrong, in the 14 that gave a value. Most of the measurements are of films or were read off figures, and three doubtful ones were left out. Other studies of three of our worst misses, which we looked for only afterwards, differ from those used by up to tenfold and lie nearer to ours, so these figures may overstate our errors up to twofold.", "doubts": ["Some of these results are doubtful; see the notes after them."], "with_the_phonons'_scattering": "Its phonons weren't calculated, so its stability is unchecked too.", "Hall_coefficient_at_295_K_for_assumed_scattering_1e-10_m3_C": {"r²SCAN": {"equal_mean_free_paths": {"field along a": 4.37, "field along c": -6.22, "mean": 0.837}, "equal_relaxation_times": {"field along a": 9.19, "field along c": -7.54, "mean": 3.62}}, "PBEsol": {"equal_mean_free_paths": {"field along a": 2.19, "field along c": -6.53, "mean": -0.718}, "equal_relaxation_times": {"field along a": 6.73, "field along c": -7.23, "mean": 2.08}}, "LAK": {"equal_mean_free_paths": {"field along a": 5.97, "field along c": -5.43, "mean": 2.17}, "equal_relaxation_times": {"field along a": 9.03, "field along c": -6.7, "mean": 3.79}}, "HSE06": {"equal_mean_free_paths": {"field along a": 2.25, "field along c": -6.6, "mean": -0.7}, "equal_relaxation_times": {"field along a": 9.4, "field along c": -8.51, "mean": 3.43}}, "r²SCAN with spin–orbit coupling": {"equal_mean_free_paths": {"field along a": 4.16, "field along c": -6.37, "mean": 0.654}, "equal_relaxation_times": {"field along a": 8.88, "field along c": -8.69, "mean": 3.02}}}, "its_mean_for_equal_paths": {"sign": "The methods disagree on its sign.", "range_across_methods_1e-10_m3_C": 2.89, "as_percent_of_their_mean_size": 280.0, "equal_times_give_the_opposite_sign_in": ["PBEsol", "HSE06"]}, "from_that_mean": {"r²SCAN": {"sign": "as of holes", "Hall_density_1e22_per_cm3": 7.46, "Hall_density_per_atom": 1.87, "Hall_mobility_for_each_nm_of_path_cm2_V_s": 0.277}, "LAK": {"sign": "as of holes", "Hall_density_1e22_per_cm3": 2.88, "Hall_density_per_atom": 0.72, "Hall_mobility_for_each_nm_of_path_cm2_V_s": 0.718}, "r²SCAN with spin–orbit coupling": {"sign": "as of holes", "Hall_density_1e22_per_cm3": 9.55, "Hall_density_per_atom": 2.39, "Hall_mobility_for_each_nm_of_path_cm2_V_s": 0.206}}, "by_band_in_r²SCAN_for_equal_paths": {"about": "The bands near the Fermi level, upwards in energy, but for those with next to no part. Two that a screw axis sticks together on a face of the zone count as one.", "bands": [{"percent_of_the_conductivity": 0.1, "part_of_the_mean_Hall_coefficient_1e-10_m3_C": 0.041}, {"percent_of_the_conductivity": 5.0, "part_of_the_mean_Hall_coefficient_1e-10_m3_C": 2.85}, {"percent_of_the_conductivity": 42.8, "part_of_the_mean_Hall_coefficient_1e-10_m3_C": 10.7}, {"percent_of_the_conductivity": 46.5, "part_of_the_mean_Hall_coefficient_1e-10_m3_C": -9.73}, {"percent_of_the_conductivity": 5.4, "part_of_the_mean_Hall_coefficient_1e-10_m3_C": -2.94}, {"percent_of_the_conductivity": 0.1, "part_of_the_mean_Hall_coefficient_1e-10_m3_C": -0.087}]}, "magnetoresistance": {"about": "The rise of the resistivity in a field, in % and to no finer than 0.001, for equal paths. It depends only on the field times the path. A mean is over fields and currents along x, y and z. These values have no lab check.", "transverse_mean": {"r²SCAN": {"100 T nm": 5.9, "1000 T nm": 120.0}, "PBEsol": {"100 T nm": 5.3, "1000 T nm": 110.0}, "LAK": {"100 T nm": 5.9, "1000 T nm": 120.0}, "HSE06": {"100 T nm": 6.0, "1000 T nm": 120.0}, "r²SCAN with spin–orbit coupling": {"100 T nm": 5.8, "1000 T nm": 120.0}}, "longitudinal_mean": {"r²SCAN": {"100 T nm": 3.1, "1000 T nm": 36.0}, "PBEsol": {"100 T nm": 2.8, "1000 T nm": 37.0}, "LAK": {"100 T nm": 3.3, "1000 T nm": 35.0}, "HSE06": {"100 T nm": 3.1, "1000 T nm": 34.0}, "r²SCAN with spin–orbit coupling": {"100 T nm": 3.1, "1000 T nm": 39.0}}, "in_r²SCAN_at_100_T_nm": {"field along x": {"current along x": 3.7, "current along y": 6.4, "current along z": 4.6}, "field along y": {"current along x": 6.4, "current along y": 3.7, "current along z": 4.6}, "field along z": {"current along x": 6.8, "current along y": 6.8, "current along z": 1.8}}}, "Fermi_surface": {"r²SCAN": {"rho_lambda_1e-16_ohm_m2": {"along a": 30.6, "along c": 29.5, "mean": 30.2}, "mean_speed_1e5_m_s": 2.25, "ballistic_conductance_1e15_S_m2": {"(001)": 0.237, "(100)": 0.246, "(110)": 0.236, "(101)": 0.254, "(111)": 0.244}}, "PBEsol": {"rho_lambda_1e-16_ohm_m2": {"along a": 27.6, "along c": 25.1, "mean": 26.7}, "mean_speed_1e5_m_s": 2.07, "ballistic_conductance_1e15_S_m2": {"(001)": 0.276, "(100)": 0.275, "(110)": 0.26, "(101)": 0.287, "(111)": 0.274}}, "LAK": {"rho_lambda_1e-16_ohm_m2": {"along a": 30.6, "along c": 29.5, "mean": 30.2}, "mean_speed_1e5_m_s": 2.26, "ballistic_conductance_1e15_S_m2": {"(001)": 0.239, "(100)": 0.247, "(110)": 0.236, "(101)": 0.253, "(111)": 0.243}}, "HSE06": {"rho_lambda_1e-16_ohm_m2": {"along a": 32.0, "along c": 32.7, "mean": 32.3}, "mean_speed_1e5_m_s": 2.54, "ballistic_conductance_1e15_S_m2": {"(001)": 0.217, "(100)": 0.235, "(110)": 0.222, "(101)": 0.238, "(111)": 0.229}}, "r²SCAN with spin–orbit coupling": {"rho_lambda_1e-16_ohm_m2": {"along a": 32.2, "along c": 30.7, "mean": 31.7}, "mean_speed_1e5_m_s": 2.13, "ballistic_conductance_1e15_S_m2": {"(001)": 0.228, "(100)": 0.234, "(110)": 0.223, "(101)": 0.243, "(111)": 0.231}}}, "at_0_K": {"Hall_coefficient_1e-10_m3_C": {"r²SCAN": {"equal_mean_free_paths": {"field along a": 6.1, "field along c": -4.05, "mean": 2.71}, "equal_relaxation_times": {"field along a": 9.59, "field along c": -10.6, "mean": 2.86}}}, "largest_change_of_a_component_with_finer_meshes_and_sheets_in_r²SCAN": {"equal_mean_free_paths": {"1e-10_m3_C": 0.025, "percent_of_the_largest_component": 0.4}, "equal_relaxation_times": {"1e-10_m3_C": 0.027, "percent_of_the_largest_component": 0.3}}}, "copper_calculated_likewise": {"Hall_coefficient_at_295_K_1e-10_m3_C": {"with_the_phonons'_scattering": {"r²SCAN": -0.399, "PBEsol": -0.389, "RPBE": -0.477}, "equal_mean_free_paths": {"r²SCAN": -0.357, "PBEsol": -0.358, "LAK": -0.35, "HSE06": -0.375}, "equal_relaxation_times": {"r²SCAN": -0.452, "PBEsol": -0.453, "LAK": -0.444, "HSE06": -0.472}}, "transverse_magnetoresistance_at_100_T_nm_percent": {"r²SCAN": 0.027, "PBEsol": 0.027, "LAK": 0.027, "HSE06": 0.028}}, "structure_in_r²SCAN": {"conventional_cell": {"lengths_A": [7.7239, 7.7239, 13.4358], "angles_deg": [90.0, 90.0, 90.0]}, "primitive_vectors_A": [[-3.8619, 3.8619, 6.7179], [3.8619, -3.8619, 6.7179], [3.8619, 3.8619, -6.7179]], "fractional_sites": [["Y", 0.0, 0.0, 0.0], ["Y", 0.5, 0.5, 0.0], ["Y", 0.7896, 0.2896, 0.8109], ["Y", 0.4787, 0.9787, 0.1891], ["Y", 0.2896, 0.4787, 0.5], ["Y", 0.9787, 0.7896, 0.5], ["Y", 0.0213, 0.2104, 0.5], ["Y", 0.7104, 0.5213, 0.5], ["Y", 0.5213, 0.0213, 0.8109], ["Y", 0.2104, 0.7104, 0.1891], ["Ni", 0.8682, 0.3682, 0.2364], ["Ni", 0.1318, 0.6318, 0.7636], ["Ni", 0.3682, 0.1318, 0.5], ["Ni", 0.6318, 0.8682, 0.5], ["Bi", 0.25, 0.25, 0.0], ["Bi", 0.75, 0.75, 0.0]]}, "notes_on_the_results": {"doubts": ["In HSE06 the program warned of a possible lower state, with a gap or unpaired spins, though true metals can get that warning too. None was searched for.", "In r²SCAN its bands' parts of the mean Hall coefficient for equal paths nearly cancel, so unequal scattering could change even its sign.", "In LAK and HSE06 the Hall tensor's terms change sharply with energy, which our row of energies may not resolve, so at 295 K it may be 10% off or more."]}, "run_times": ["relaxation of the crystal in our DFT code, with no result as it ran out of memory: 1,598 s on 32 vCPUs (AMD EPYC).", "relaxation of the crystal in our DFT code, with no result as it ran out of memory: 2,141 s on 60 vCPUs (Intel Xeon).", "r²SCAN relaxation of the crystal, with a search for lower electronic states, in our DFT code (16 atoms): 455 s on 32 vCPUs (AMD EPYC).", "r²SCAN Fermi sheets at 295 K, with their orbits in a magnetic field, in our DFT code, in which at least one calculation stopped for want of memory: 210 s on 16 vCPUs (Intel Xeon).", "r²SCAN Fermi sheets at 295 K, with their orbits in a magnetic field, in our DFT code (16 atoms): 256 s on 16 vCPUs (AMD EPYC).", "r²SCAN Fermi sheets at 0 K, with their orbits in a magnetic field, in our DFT code, 2 runs (16 atoms): 87 to 345 s each on 16 vCPUs (Intel Xeon).", "PBEsol Fermi sheets at 295 K, with their orbits in a magnetic field, in our DFT code, in which at least one calculation stopped for want of memory: 376 s on 16 vCPUs (AMD EPYC).", "PBEsol Fermi sheets at 295 K, with their orbits in a magnetic field, in our DFT code (16 atoms): 143 s on 16 vCPUs (AMD EPYC).", "LAK Fermi sheets at 295 K, with their orbits in a magnetic field, in our DFT code, in which at least one calculation stopped for want of memory: 136 s on 16 vCPUs (Intel Xeon).", "LAK Fermi sheets at 295 K, with their orbits in a magnetic field, in our DFT code (16 atoms): 179 s on 16 vCPUs (Intel Xeon).", "HSE06 Fermi sheets at 295 K, with their orbits in a magnetic field, in our DFT code, in which at least one calculation stopped for want of memory: 257 s on 16 vCPUs (AMD EPYC).", "HSE06 Fermi sheets at 295 K, with their orbits in a magnetic field, in our DFT code (16 atoms): 131 s on 16 vCPUs (AMD EPYC).", "r²SCAN with spin–orbit coupling Fermi sheets at 295 K, with their orbits in a magnetic field, in our DFT code, in which at least one calculation stopped for want of memory: 518 s on 16 vCPUs (Intel Xeon).", "r²SCAN with spin–orbit coupling Fermi sheets at 295 K, with their orbits in a magnetic field, in our DFT code (16 atoms): 367 s on 16 vCPUs (Intel Xeon).", "r²SCAN Fermi sheets at 295 K, for the sum over their triangles, in our DFT code, in which at least one calculation stopped for want of memory: 127 s on 16 vCPUs (AMD EPYC).", "r²SCAN Fermi sheets at 295 K, for the sum over their triangles, in our DFT code (16 atoms): 404 s on 32 vCPUs (AMD EPYC).", "PBEsol Fermi sheets at 295 K, for the sum over their triangles, in our DFT code, in which at least one calculation stopped for want of memory, 2 runs: 77 to 137 s each on 16 vCPUs (AMD EPYC, Intel Xeon).", "PBEsol Fermi sheets at 295 K, for the sum over their triangles, in our DFT code, 2 runs (16 atoms): 167 to 291 s each on 32 vCPUs (AMD EPYC, Intel Xeon).", "LAK Fermi sheets at 295 K, for the sum over their triangles, in our DFT code, in which at least one calculation stopped for want of memory, 2 runs: 79 to 191 s each on 16 vCPUs (AMD EPYC, Intel Xeon).", "LAK Fermi sheets at 295 K, for the sum over their triangles, in our DFT code, 2 runs (16 atoms): 154 to 739 s each on 32 vCPUs (Intel Xeon).", "HSE06 Fermi sheets at 295 K, for the sum over their triangles, in our DFT code, 2 runs (16 atoms): 401 to 1,371 s each on 16 vCPUs (AMD EPYC, Intel Xeon).", "r²SCAN with spin–orbit coupling Fermi sheets at 295 K, for the sum over their triangles, in our DFT code, in which at least one calculation stopped for want of memory, 2 runs: 544 to 791 s each on 16 vCPUs (Intel Xeon).", "r²SCAN with spin–orbit coupling Fermi sheets at 295 K, for the sum over their triangles, in our DFT code, in which at least one calculation stopped for want of memory, 2 runs: 402 to 446 s each on 32 vCPUs (Intel Xeon).", "r²SCAN with spin–orbit coupling Fermi sheets at 295 K, for the sum over their triangles, in our DFT code, 2 runs (16 atoms): 269 to 1,401 s each on 32 vCPUs (AMD EPYC)."]}